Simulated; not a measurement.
{"formula": "Zr6MnSn2", "space_group": "P-62m", "property": "magnetic moments under pressure", "method": {"name": "r²SCAN, from cells of slightly less and more volume with the shape and atoms relaxed, at 0 K", "program": "dft", "known_error": "In our tests of r²SCAN on three strongly magnetic metals, the net moment's fall with pressure was within 12% of the measured one in two of them, but three times too small in YFe₂, and in 29 crystals whose d ln m/d ln V was 1 or more, another meta-GGA found no magnetic order in half, and typically differed by a factor of two in the rest."}, "notes": ["The values leave out spin–orbit coupling.", "The remaining notes are on the crystal's structure and ground state.", "r²SCAN can give a metal moments that are too large, or that the real one lacks, and can choose the wrong order."], "values": {"log_moment_slope_with_log_volume": 1.66, "hydrostatic_bulk_modulus_GPa": 98.5}, "structure": {"cell": {"a": 7.807, "c": 3.762}, "sites": [["Zr", "3f", 0.3971, 0, 0], ["Zr", "3g", 0.7569, 0, 0.5], ["Mn", "1a", 0, 0, 0], ["Sn", "2d", "1/3", "2/3", 0.5]], "relaxed_in": "r²SCAN", "starting_structure": "a calculated one from the Open Quantum Materials Database"}, "ground_state": {"method": "r²SCAN", "program": "dft", "energy_above_hull_meV_per_atom": 22, "magnetic_order": "ferromagnetic"}, "notes_on_the_results": {"notes": ["With 2% less and more volume (steps of 0.02 in ln V), and the shape and atoms relaxed, in the same magnetic order, the pressure changes by +2.04 and −1.90 GPa, which is a bulk modulus of 98.5 GPa. Each 1% of volume changes a by 0.19% and c by 0.62%.", "The integral of the spin density's size, which is 0.50 μB per atom, changes by −3.42% when squeezed and by +3.21% when stretched, so d ln m/d ln V is 1.66. The net moment changes by −0.047 and +0.025 μB per formula unit."]}, "run_times": {"this_property": ["r²SCAN relaxation in a fixed cell, 7 runs (9 atoms, 637 k-points, spin-polarised): from 15 s (1 step) to 42 s (4 steps) on 16 vCPUs (AMD EPYC), summing to 3.4 min."]}}